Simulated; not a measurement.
{"formula": "NiIrCuSn", "space_group": "F-43m", "property": "Bader charges", "method": {"name": "r²SCAN, with Bader's analysis of the density", "program": "our DFT code", "known_error": "In our tests on over 100 crystals, our DFT code's and VASP's mean charges of an element differed by 0.01 e in the median, and by about 0.3 e at most, in perchlorates, where our DFT code's match a calculation with all the electrons."}, "notes": ["A Bader charge is not an oxidation state: in a salt it's usually smaller, and in an alloy it also counts how the atoms share the space.", "Our own script averages the atoms' charges, and gives any maximum of the density on a bond between two like atoms of a non-metal or metalloid to those atoms.", "Electrons between the atoms, as in an electride, count as an atom's unless the density has a maximum there.", "The values leave out spin–orbit coupling."], "structure": {"cell": {"a": 6.089}, "sites": [["Ni", "4a", 0, 0, 0], ["Ir", "4b", 0.5, 0.5, 0.5], ["Cu", "4c", 0.25, 0.25, 0.25], ["Sn", "4d", 0.75, 0.75, 0.75]], "relaxed_in": "r²SCAN", "starting_structure": "a calculated one from the Alexandria database"}, "values": {"mean_charges_e": {"Ni": -0.01, "Ir": -1.02, "Cu": 0.21, "Sn": 0.82}, "mean_basin_volumes_Å3": {"Ni": 11.9, "Ir": 19.1, "Cu": 11.0, "Sn": 14.4}}, "ground_state": {"method": "r²SCAN", "program": "our DFT code", "energy_above_hull_meV_per_atom": 84, "magnetic_order": "none"}, "run_times": {"this_property": ["Our DFT code, r²SCAN single point with Bader charges (4 atoms, 16×16×16 k-mesh): 33 s on 4 vCPUs (Intel Xeon)."]}}